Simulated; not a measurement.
{"formula": "Na2NiMn2O6", "space_group": "C2/m", "property": "band gap", "method": {"name": "HSE06, without phonons or spin–orbit coupling", "program": "dft", "known_error": "In our tests on 44 magnetic insulators of 3d metals, HSE06 missed the measured gap, mostly an edge of absorption, by 0.7 eV on average, and was usually too wide."}, "notes": ["The least direct gap is taken within one spin.", "HSE06's band edges were sought on its k-mesh, at points where the ground state's bands lie at or near their edges, and where its own levels pointed to a narrower gap. So a place that symmetry doesn't fix is usually taken from those bands, and is only rough.", "Excitations within a partly filled d shell can absorb light far below this gap.", "Coordinates of k are in the reciprocal axes of the conventional cell.", "The remaining notes are on the crystal's structure and ground state.", "r²SCAN+U can choose the wrong magnetic order, or give one to a crystal that really has none."], "caution": "The crystal's structure or ground state is in some doubt; see the notes after the results.", "values": {"band_gap_eV": 3.04, "gap_type": "between opposite spins", "valence_top_at": "zone-boundary point k = (0, 0, 0.5)", "conduction_bottom_at": "near k = (0.25, 1, 0.32)", "least_direct_gap_eV": 3.6, "least_direct_gap_at": "near k = (0.53, 0, −0.47)", "sizes_of_the_largest_moments_within_atomic_spheres_μB": {"Mn": 2.69, "Ni": 1.66}}, "structure": {"cell": {"a": 5.001, "b": 8.756, "c": 5.623, "beta": 106.14}, "sites": [["Na", "4g", 0, 0.1607, 0], ["Ni", "2c", 0, 0, 0.5], ["Mn", "4h", 0, 0.3347, 0.5], ["O", "4i", 0.2914, 0, 0.3111], ["O", "8j", 0.2342, 0.1798, 0.689]], "relaxed_in": "r²SCAN+U (U = 2.4 eV on Ni and 1.7 eV on Mn)", "starting_structure": "a guess, made by putting other elements into another crystal's structure, and relaxing or resizing it with learned potentials"}, "ground_state": {"method": "r²SCAN+U", "program": "dft", "energy_above_hull_meV_per_atom": 0, "band_gap_eV": 1.94, "magnetic_order": "ferrimagnetic", "kind_of_order_is_decided_in_this_method": false}, "notes_on_the_results": {"notes": ["The valence top is in the minority spin, and the conduction bottom in the other.", "The remaining notes are on the crystal's structure and ground state.", "The magnetic order is undecided, since the lowest states are too close to rank with confidence.", "The gap depends on the order: in r²SCAN+U and on the same k-points, another state, with opposed spins and no net moment, has a gap that is 0.09 eV wider."]}, "run_times": {"this_property": ["HSE06 single point with band energies (11 atoms, 4×4×4 k-mesh, bands at 4 k-points, spin-polarised): 26 s on 16 vCPUs (Intel Xeon)."]}}